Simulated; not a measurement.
{"formula": "BaScSn", "space_group": "P4/nmm", "property": "plasma frequency and Fermi velocity", "method": {"name": "r²SCAN", "program": "The DFT code and BoltzTraP2 26.3.1", "known_error": "In our tests on 28 metals, its plasma frequencies missed the measured ones by 13% in the median and were mostly too high, most of all in the magnets Fe and FeSn, at 1.7 and 2.6 times the measured."}, "notes": ["BoltzTraP2 interpolated the bands from 900 irreducible k-points. The sums over the Fermi surface are at 300 K, without spin–orbit coupling. The plasma frequency is Drude's, unscreened. All electrons are taken to have one mean free path λ, which isn't calculated. Correlations that make electrons heavier are left out.", "These are the figures of the magnetic order that is given, and can change much with that order.", "The remaining notes are on the crystal's structure and ground state.", "r²SCAN can give a metal moments that are too large, or that the real one lacks, and can choose the wrong order."], "caution": "Some of these results are doubtful; see the notes after them.", "values": {"plasma_frequency_eV": 0.89, "rms_fermi_velocity_1e5_m_per_s": 2.49, "resistivity_times_mean_free_path_1e-16_ohm_m2": 171, "lowest_plasma_frequency_eV": 0.34, "highest_plasma_frequency_eV": 1.06, "resistivity_times_mean_free_path_along_best_axis_1e-16_ohm_m2": 120, "resistivity_times_mean_free_path_along_worst_axis_1e-16_ohm_m2": null}, "structure": {"origin_choice": 2, "cell": {"a": 4.856, "c": 8.777}, "sites": [["Ba", "2c", 0.25, 0.25, 0.3446], ["Sc", "2a", 0.75, 0.25, 0], ["Sn", "2c", 0.25, 0.25, 0.7903]], "relaxed_in": "r²SCAN", "starting_structure": "a calculated one from the Alexandria database"}, "ground_state": {"method": "r²SCAN", "program": "dft", "energy_above_hull_meV_per_atom": 17, "magnetic_order": "antiferromagnetic"}, "notes_on_the_results": {"notes": ["The plasma frequency is 1.06 eV in the ab plane and 0.34 along c, with a root mean square of 0.89. On their own k-mesh, these sums have 0.17 states per eV and atom at the Fermi level.", "The resistivity times λ is 120 × 10⁻¹⁶ Ω m² in the ab plane and 1100 along c, with a harmonic mean of 171. A product of over 999 isn't given as a value, since it is only rough, and the k-mesh's noise can make it far too low.", "In this method it has few carriers, whose number rests on a slight overlap of the bands, so these figures are only rough."]}, "run_times": {"this_property": ["r²SCAN single point with band energies, 9 runs (12 atoms, 196 k-points, spin-polarised): from 14 s (bands at 30 k-points) to 89 s (bands at 900 k-points) on 16 vCPUs (AMD EPYC), summing to 6.5 min.", "BoltzTraP2, band interpolation and Boltzmann transport, 5 runs (12 atoms): from 3 s (10 bands, 30 irreducible k-points) to 8 s (12 bands, 900 irreducible k-points) on 4 vCPUs (AMD EPYC), summing to 22 s.", "Together these used 1.8 vCPU-hours."]}}